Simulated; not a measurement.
{"formula": "Rb2MgSnS4", "space_group": "I-4", "property": "relaxed structure and formation energy", "method": {"name": "r²SCAN+rVV10", "program": "dft"}, "notes": ["A learned potential took the relaxation's first steps, and DFT finished it. No distortion of lower symmetry was looked for, except any that an order of spins or orbitals brings, so the crystal may be unstable against one.", "The values with spin–orbit coupling rest on a further run, with no atom moved. All the others leave it out.", "The hull is built from a list of measured and predicted phases of these elements, in the same method. Most of those were relaxed by a learned potential and then loosely by DFT, which in a few left the potential's cell as it was.", "A label such as Rb1 counts that element's sites, in the structure's order.", "The formation energy is relative to bcc Rb, hcp Mg, grey Sn and orthorhombic S₈.", "Our list of phases has no other structure of this formula, so none was compared.", "The gap in r²SCAN+rVV10 is typically 20 to 30% too narrow, by our tests."], "values": {"formation_energy_eV_per_atom": -1.239, "energy_above_hull_meV_per_atom": 24, "cohesive_energy_eV_per_atom": 3.65, "band_gap_eV": 3.0, "gap_is_direct": true, "least_direct_gap_eV": 3.0, "density_g_per_cm3": 3.18, "volume_Å3_per_atom": 28.88, "magnetic_order": "none", "formation_energy_with_spin_orbit_eV_per_atom": -1.238, "band_gap_with_spin_orbit_eV": 3.0, "least_direct_gap_with_spin_orbit_eV": 3.0, "dimensions_of_bonding": 3, "is_polar": false, "nearest_neighbours_Å": {"Sn–S": 2.4, "Mg–S": 2.44, "Rb–S": 3.22}, "neighbours": {"Rb1": "8 S (4 at 3.22 and 4 at 4.01 Å)", "Rb2": "8 S (4 at 3.41 and 4 at 3.71 Å) [distorted RbS₈ triangular dodecahedron]", "Mg": "4 S at 2.44 Å [MgS₄, with angles of 98 and 135°]", "Sn": "4 S at 2.40 Å [SnS₄ tetrahedron, angles 104 to 120°]", "S": "1 Sn at 2.40 Å, 1 Mg at 2.44 Å and 4 Rb at 3.22 to 4.01 Å"}, "lowest_mixture_of_other_formulas": [{"formula": "Rb2SnS3", "space_group": "P-1", "share_of_atoms": 0.75, "formation_energy_eV_per_atom": -1.118, "structure_is_by_analogy": true}, {"formula": "MgS", "space_group": "Fm-3m", "share_of_atoms": 0.25, "formation_energy_eV_per_atom": -1.699, "structure_is_from": "the Materials Project"}], "energy_above_that_mixture_meV_per_atom": 24}, "structure": {"cell": {"a": 7.365, "c": 8.517}, "sites": [["Rb", "2a", 0, 0, 0], ["Rb", "2c", 0, 0.5, 0.25], ["Mg", "2b", 0, 0, 0.5], ["Sn", "2d", 0, 0.5, 0.75], ["S", "8g", 0.1553, 0.2634, 0.6099]], "relaxed_in": "r²SCAN+rVV10", "before_relaxation": {"source": "a calculated one from the Alexandria database", "space_group": "I-4", "cell": {"a": 7.399, "c": 8.961}, "sites": [["Rb", "2a", 0, 0, 0], ["Rb", "2c", 0, 0.5, 0.25], ["Mg", "2b", 0, 0, 0.5], ["Sn", "2d", 0, 0.5, 0.75], ["S", "8g", 0.1529, 0.2628, 0.612]]}}, "notes_on_the_results": {"notes": ["Through its 4 S, Mg shares corners with 4 Sn. Through its 4 S, Sn shares corners with 4 Mg. That count leaves out Rb.", "No moments survive from a start with parallel spins.", "The band gap is direct, at Γ."], "on_the_method": {"known_error": "On compounds with a large volume per atom in our tests, it missed measured formation enthalpies by 0.06 eV per atom and volumes by 1.7% on average. Its competing phases and elements may have used any of our builds. Put on one zero, their energies agreed within 0.13 meV per atom in nine of ten, but about one magnetic run in fifty ended in another state."}}, "run_times": {"relaxation_and_ground_state": ["The learned potential PET-MAD, first guess at the structure, which DFT may not use (8 atoms): 17 s on 4 vCPUs (AMD EPYC).", "r²SCAN+rVV10 single point, 3 runs (8 atoms): from 9 s (3×3×3 k-mesh) to 14 s (192 k-points) on 4 vCPUs (Intel Xeon), summing to 36 s.", "r²SCAN+rVV10 relaxation (8 atoms, 45 k-points, 5 steps): 15 s on 4 vCPUs (Intel Xeon).", "r²SCAN+rVV10 single point with band energies, 2 runs (8 atoms, 45 k-points): 10 s (bands at 3 k-points) and 14 s (bands at 41 k-points) on 4 vCPUs (Intel Xeon).", "r²SCAN+rVV10+SOC single point with band energies (8 atoms, 3×3×3 k-mesh, bands at 8 k-points): 5 s on 16 vCPUs (AMD EPYC).", "Together these used 7.5 vCPU-minutes."]}}